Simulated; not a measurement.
{"formula": "MgAsS3", "space_group": "C2/m", "property": "phonon spectrum", "method": {"name": "harmonic phonons by finite displacements in r²SCAN+rVV10", "program": "The DFT code for the forces and phonopy 4.13 for the dynamical matrices, with our own scripts for the force constants, their interpolation and the sums", "known_error": "In our tests of r²SCAN on insulators without moments, the highest optical frequency at Γ, without any longitudinal shift, was typically 1.3% from the measured one (91 crystals) and the entropy at 298 K 1.2% (62), with nine in ten within about 6 and 4%, but one soft polar mode was 30% too low. Those tests had phonopy's usual interpolation, and not this one, which hasn't been tested against measurement. It's least sure for the softest sound waves, which it can make too stiff or too soft, and so for the displacements, above all in layers, chains or molecules."}, "notes": ["The force constants are from frozen waves at 6 distinct wavevectors, on a superlattice that is at least 12 Å across.", "The LO–TO splitting is from Born charges and ε∞ found by perturbation theory with r²SCAN.", "The optical frequencies at Γ are without the shift of the longitudinal modes.", "The sums over the modes are given whether or not the crystal survives to each temperature, and leave out anharmonicity and thermal expansion.", "An instability between the calculated wavevectors could be missed, as could a weak one to a uniform strain.", "The Debye temperature is that of a Debye spectrum with the same mean frequency, and can lie far from the usual one, which rests on the sound waves.", "Wavevectors q are in the reciprocal axes of the conventional cell. After ≡ comes the shortest equivalent one.", "The remaining notes are on the crystal's structure and ground state.", "The gap in r²SCAN+rVV10 is typically 20 to 30% too narrow, by our tests."], "caution": "Some of these results are doubtful; see the notes after them.", "structure": {"cell": {"a": 6.188, "b": 10.721, "c": 6.894, "beta": 107.61}, "sites": [["Mg", "4g", 0, 0.1672, 0], ["As", "4i", 0.4372, 0, 0.8184], ["S", "4i", 0.2453, 0, 0.2529], ["S", "8j", 0.2565, 0.3296, 0.2528]], "relaxed_in": "r²SCAN+rVV10", "starting_structure": "a calculated one from the Alexandria database"}, "values": {"has_imaginary_modes": false, "highest_frequency_cm-1": 459, "optical_frequencies_at_gamma_cm-1": [86, 115, 115, 122, 168, 169, 179, 180, 183, 192, 197, 214, 215, 226, 242, 249, 250, 262, 262, 297, 326, 379, 408, 426, 429, 430, 432], "highest_longitudinal_frequency_at_gamma_cm-1": 452, "frequencies_at_zone_boundary_cm-1": {"q = (0, 0, 1/2)": [26, 29, 56, 86, 112, 112, 126, 166, 170, 180, 181, 183, 194, 197, 214, 214, 215, 243, 248, 251, 259, 264, 297, 339, 390, 408, 427, 428, 430, 432], "q = (1, 0, 0) ≡ (0, 1, 0)": [67, 80, 85, 111, 118, 118, 128, 139, 167, 179, 184, 185, 190, 193, 195, 209, 229, 249, 253, 260, 276, 281, 287, 301, 377, 406, 430, 430, 441, 459], "q = (1/2, 1/2, 0)": [68, 83, 86, 109, 121, 121, 131, 138, 169, 176, 184, 188, 193, 195, 197, 208, 226, 251, 253, 258, 273, 280, 286, 300, 378, 406, 428, 436, 439, 454], "q = (1/2, 1/2, 1/2)": [69, 79, 87, 111, 118, 120, 124, 137, 170, 179, 181, 188, 190, 193, 198, 207, 229, 251, 254, 257, 279, 279, 288, 297, 378, 407, 431, 432, 443, 452], "q = (1, 0, 1/2) ≡ (0, 1, 1/2)": [70, 78, 89, 108, 122, 124, 128, 135, 172, 176, 183, 190, 191, 194, 201, 204, 225, 250, 250, 262, 276, 282, 286, 295, 379, 407, 428, 436, 438, 452]}, "dispersion_cm-1": {"(ζ, 0, 0)": {"ζ = 0": [0, 0, 0, 86, 115, 115, 122, 168, 170, 179, 180, 183, 197, 197, 214, 215, 226, 242, 249, 262, 262, 293, 297, 326, 379, 408, 429, 430, 432, 446], "ζ = 1/2*": [64, 84, 92, 101, 109, 124, 134, 155, 170, 171, 176, 183, 190, 203, 207, 217, 218, 237, 250, 263, 275, 281, 285, 303, 379, 405, 428, 431, 447, 451], "ζ = 1": [67, 80, 85, 111, 118, 118, 128, 139, 167, 179, 184, 185, 190, 193, 195, 209, 229, 249, 253, 260, 276, 281, 287, 301, 377, 406, 430, 430, 441, 459]}, "(0, ζ, 0)": {"ζ = 0": [0, 0, 0, 86, 115, 115, 122, 168, 169, 179, 180, 183, 192, 202, 214, 215, 226, 242, 250, 262, 262, 295, 297, 326, 379, 408, 426, 429, 432, 452], "ζ = 1/2*": [32, 60, 83, 89, 101, 124, 148, 154, 160, 173, 178, 179, 187, 191, 209, 221, 228, 249, 257, 258, 272, 288, 300, 302, 378, 407, 428, 429, 437, 455], "ζ = 1": [67, 80, 85, 111, 118, 118, 128, 139, 167, 179, 184, 185, 190, 193, 195, 209, 229, 249, 253, 260, 276, 281, 287, 301, 377, 406, 430, 430, 441, 459]}, "(0, 0, ζ)": {"ζ = 0": [0, 0, 0, 86, 115, 115, 124, 168, 169, 179, 180, 183, 192, 197, 214, 215, 226, 242, 249, 250, 262, 262, 297, 338, 390, 408, 426, 429, 430, 432], "ζ = 1/4*": [19, 21, 40, 86, 113, 113, 125, 168, 170, 177, 182, 183, 195, 195, 214, 214, 221, 243, 248, 250, 260, 263, 297, 339, 390, 408, 426, 428, 430, 432], "ζ = 1/2": [26, 29, 56, 86, 112, 112, 126, 166, 170, 180, 181, 183, 194, 197, 214, 214, 215, 243, 248, 251, 259, 264, 297, 339, 390, 408, 427, 428, 430, 432]}}, "density_of_states": {"bin_width_cm-1": 25, "percent_of_modes": [0, 1, 4, 7, 7, 5, 8, 14, 8, 5, 9, 8, 2, 0, 0, 3, 3, 11, 2]}, "mean_frequency_cm-1": 233, "mean_frequency_by_element_cm-1": {"Mg": 221, "As": 231, "S": 238}, "debye_temperature_of_the_mean_frequency_K": 448, "widest_gap_cm-1": 38, "branch_groups": [{"branches": 24, "range_cm-1": [0, 339], "kinetic_energy_percent": {"S": 58, "Mg": 25, "As": 18}}, {"branches": 1, "range_cm-1": [377, 390], "kinetic_energy_percent": {"S": 90}}, {"branches": 1, "range_cm-1": [405, 408], "kinetic_energy_percent": {"S": 73, "As": 27}}, {"branches": 4, "range_cm-1": [426, 459], "kinetic_energy_percent": {"S": 63, "As": 35}}], "zero_point_energy_meV_per_atom": 43.4, "vibrational_free_energy_meV_per_atom": {"50 K": 43, "100 K": 41, "200 K": 27, "298 K": 3, "600 K": -109, "1000 K": -317}, "vibrational_entropy_J_per_K_mol_atoms": {"50 K": 2.1, "100 K": 7.6, "200 K": 18.6, "298 K": 27.0, "600 K": 43.3, "1000 K": 55.8}, "isochoric_heat_capacity_J_per_K_mol_atoms": {"50 K": 4.5, "100 K": 11.9, "200 K": 19.4, "298 K": 22.1, "600 K": 24.2, "1000 K": 24.7}, "isochoric_specific_heat_at_298_K_J_per_g_K": 0.565, "mean_on_site_force_constant_N_per_m": {"Mg": 78, "As": 327, "S": 132}, "rms_displacement_along_one_axis_at_298_K_Å": {"Mg": 0.116, "As": 0.093, "S": 0.106}, "rms_displacement_along_one_axis_at_0_K_Å": {"Mg": 0.062, "As": 0.04, "S": 0.054}, "rms_displacement_by_axis_at_298_K_Å": {"Mg": {"a": 0.1, "b": 0.101, "c": 0.138}, "As": {"a": 0.083, "b": 0.084, "c": 0.107}, "S": {"a": 0.1, "b": 0.101, "c": 0.116}}}, "ground_state": {"method": "r²SCAN+rVV10", "program": "dft", "energy_above_hull_meV_per_atom": 66, "magnetic_order": "none"}, "notes_on_the_results": {"notes": ["For the interpolation, each force constant, apart from the dipoles' part, which is summed by Ewald's method, is shared among its pair's periodic images, with weights that fall as the seventh power of their distance, and the shares are then adjusted to meet Born and Huang's conditions of rotational invariance and zero stress. That leaves the modes at the superlattice's own wavevectors as they were calculated.", "The zone's boundary is listed only where a wave doubles the cell. The softest mode there has 49% of its kinetic energy on S, 39% on As and 13% on Mg, and moves the atoms mostly along b.", "The displacements are rough, since they rest on long waves that slide layers, chains or molecules past one another.", "The dispersion's lines are in the reciprocal axes of the conventional cell, and run from Γ up to the wave that doubles the primitive cell. A point with * is interpolated, which is least sure for the lowest branches, and can make a real mode imaginary, or an imaginary one real. At ζ = 0 the longitudinal modes have their shift for that direction."]}, "run_times": {"this_property": ["r²SCAN+rVV10 single point, 77 runs: from 7 s (10 atoms, 128 k-points) to 39 s (20 atoms, 64 k-points) on 16 vCPUs, summing to 19 min.", "r²SCAN DFPT permittivity and Born charges with their ground state (10 atoms, 80 k-points, further k-points of its own for the field's response): 37 s on 16 vCPUs (AMD EPYC).", "phonopy, phonon spectrum and thermal properties from given force constants (10 atoms): 4 s on 4 vCPUs (AMD EPYC).", "phonopy, phonon spectrum and thermal properties from given force constants (10 atoms): 27 s on 1 vCPU (Intel Xeon).", "phonopy, phonon density of states from given force constants (10 atoms): 11 s on 1 vCPU (Intel Xeon).", "phonopy, phonon dispersion from given force constants (10 atoms): 1 s on 1 vCPU (Intel Xeon).", "Together these used 5.4 vCPU-hours."]}}